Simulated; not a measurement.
{"formula": "BaS", "space_group": "Fm-3m", "property": "spin–orbit splittings at the band edges", "method": {"name": "r²SCAN with spin–orbit coupling", "program": "dft", "known_error": "In our tests on 11 semiconductors with no atom heavier than tellurium, r²SCAN's split-off energies were typically 5% under the measured ones (in Carrier and Wei, arXiv:cond-mat/0403409), while its gaps are usually too narrow, and its spin splittings have had only one test against measurement (Sakano et al., arXiv:1205.3005)."}, "notes": ["The bands, and so the gap, were made self-consistent with spin–orbit coupling, with no atom moved.", "The crystal has an inversion, which with time reversal keeps every level twofold, so no band's spins are split.", "The remaining notes are on the crystal's structure and ground state.", "The gap in r²SCAN+rVV10 is typically 20 to 30% too narrow, by our tests."], "structure": {"cell": {"a": 6.392}, "sites": [["Ba", "4a", 0, 0, 0], ["S", "4b", 0.5, 0.5, 0.5]], "relaxed_in": "r²SCAN+rVV10", "starting_structure": "a measured one from the Crystallography Open Database"}, "values": {"r²SCAN_gap_without_the_coupling_eV": 2.56, "r²SCAN_gap_with_the_coupling_eV": 2.51, "valence_top_at": "Γ", "conduction_bottom_at": "X", "valence_split_off_energy_eV": 0.13, "valence_spin_splitting_meV": 0, "valence_spin_splitting_coefficient_α_eV_Å": 0, "conduction_spin_splitting_meV": 0, "conduction_spin_splitting_coefficient_α_eV_Å": 0}, "measured": ["The measured band gap is 3.88 eV, at an unstated temperature, taken here to be of the form with space group Fm-3m (quoted by Pozhivatenko, Ukrainian Journal of Physics, 2020).", "A measured gap includes the effects of vibrations and of spin–orbit coupling, which usually narrow it, and an optical one is lower again by the exciton's binding. Where the gap is indirect, a value that isn't said to be direct or indirect may be the lowest direct gap.", "Measured: band gap 3.8 eV (rock salt).", "Measured: band gap 3.81 eV (NaCl type, single crystal, 2 K, indirect, X conduction band to Γ valence band).", "Measured: optical gap 3.88 eV (at an unstated temperature)."], "ground_state": {"method": "r²SCAN+rVV10", "program": "dft", "energy_above_hull_meV_per_atom": 0, "magnetic_order": "none"}, "notes_on_the_results": {"notes": ["Without the coupling, the valence edge at Γ is a threefold level. With it, the edge there is fourfold, counting spins, and a twofold level lies 134 meV lower, which is the split-off energy.", "Without the coupling, the conduction edge isn't a threefold level that lies clear of the other bands, so it gets no split-off energy."]}, "run_times": {"this_property": ["r²SCAN single point, 2 runs (2 atoms): 1 s (5×5×5 k-mesh) and 1 s (8×8×8 k-mesh) on 4 vCPUs (Intel Xeon).", "r²SCAN single point with band energies, 3 runs (2 atoms, 5×5×5 k-mesh): from 1 s (bands at 6 k-points) to 3 s (bands at 47 k-points) on 4 vCPUs (Intel Xeon), summing to 6 s.", "r²SCAN+SOC single point with band energies (2 atoms, 5×5×5 k-mesh, with a search for the band edges): 8 s on 4 vCPUs (Intel Xeon).", "Together these used 64 vCPU-seconds."]}}